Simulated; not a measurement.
{"formula": "Au8ZnAl2", "space_group": "P-1", "property": "Bader charges", "method": {"name": "r²SCAN, with Bader's analysis of the density", "program": "our DFT code", "known_error": "In our tests on over 100 crystals, our DFT code's and VASP's mean charges of an element differed by 0.01 e in the median, and by about 0.3 e at most, in perchlorates, where our DFT code's match a calculation with all the electrons."}, "notes": ["Sites are numbered by element in the order of the structure's list, and are given only where an element's atoms differ by 0.05 e or more.", "A Bader charge is not an oxidation state: in a salt it's usually smaller, and in an alloy it also counts how the atoms share the space.", "Our own script averages the atoms' charges, and gives any maximum of the density on a bond between two like atoms of a non-metal or metalloid to those atoms.", "Electrons between the atoms, as in an electride, count as an atom's unless the density has a maximum there.", "The values leave out spin–orbit coupling."], "structure": {"cell": {"a": 4.827, "b": 5.985, "c": 7.423, "alpha": 109.05, "beta": 107.32, "gamma": 96.23}, "sites": [["Au", "2i", 0.1764, 0.9575, 0.374], ["Au", "2i", 0.216, 0.4448, 0.3364], ["Au", "2i", 0.2921, 0.648, 0.038], ["Au", "2i", 0.3689, 0.8609, 0.7596], ["Zn", "1a", 0, 0, 0], ["Al", "2i", 0.2684, 0.3717, 0.6776]], "relaxed_in": "r²SCAN", "starting_structure": "a calculated one from the Alexandria database"}, "values": {"mean_charges_e": {"Au": -0.59, "Zn": 0.68, "Al": 2.02}, "charges_of_unlike_sites_e": {"Au1": -0.64, "Au2": -0.75, "Au3": -0.71, "Au4": -0.27}, "mean_basin_volumes_Å3": {"Au": 20.6, "Zn": 12.1, "Al": 6.0}}, "ground_state": {"method": "r²SCAN", "program": "our DFT code", "energy_above_hull_meV_per_atom": 8, "magnetic_order": "none"}, "run_times": {"this_property": ["Our DFT code, r²SCAN single point with Bader charges (11 atoms, 560 k-points): 31 s on 16 vCPUs (AMD EPYC)."]}}